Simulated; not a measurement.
{"formula": "Sr5Cr3O12F", "space_group": "P6_3", "property": "orbital make-up of the electronic states", "method": {"name": "r²SCAN+U (U = 1 eV on Cr), with Löwdin's projections of the states", "program": "our DFT code", "known_error": "In our tests on eleven compounds of Cr to Ni, VASP's U, which acts on other orbitals than our DFT code's, gave the d states 1 to 9 points more of the valence edge, in one made the lowest empty state another band's, and moved the d states' centre up by up to 0.4 eV and the anion's p down by up to 0.6 in the five where those were compared, while another choice of orbitals often changes a share by 10 to 60% of itself."}, "notes": ["Our DFT code projects the states on free atoms' orbitals, made orthogonal by Löwdin's method, and our own script averages over energy, so counts and shares are approximate.", "A shell's centre is the mean energy of the middle 80% of its filled states, over all its element's atoms, and its marks are the means around their 10% and 90% points. Its count includes its share of the bonds, so a formally empty shell has one too.", "What a shell has below the lowest energy that is counted, as in the 2s bands of N, O and F, is left out, so its count can be short.", "Energies are from the valence-band top, and states are counted down to −12 eV. A shell may have gaps between its marks, so its centre is a mean and needn't be a level. Weight in a distant band can pull a mark far out, and the centre too.", "The U lowers the filled states of the shell that it acts on and raises the empty ones, so these figures depend on its size.", "The shares of the highest filled and the lowest empty state are means over any states that are degenerate with them. Those within 0.3 eV can differ, since a flatter band nearby can outweigh that state.", "The rest of the states lies in shells that aren't named, such as most elements' outer s, or in no orbital, as between the atoms. Most metals' empty p shells aren't projected on, so their neighbours' counts and shares take in part of that weight.", "The empty d shell of Sr is projected on for the shares, and not for the counts.", "The d shell of Sr is wide enough to take in part of the neighbours' states, so its weight in the filled states can be too high.", "The remaining notes are on the crystal's structure and ground state.", "r²SCAN+U can choose the wrong magnetic order, or give one to a crystal that really has none.", "With a U, an order of the d orbitals can distort a crystal far more than it really does."], "caution": "The crystal's structure or ground state is in some doubt; see the notes after the results.", "structure": {"cell": {"a": 9.953, "c": 7.435}, "sites": [["Sr", "2b", "1/3", "2/3", 0], ["Sr", "2b", "1/3", "2/3", 0.5], ["Sr", "6c", 0.0095, 0.2496, 0.2525], ["Cr", "6c", 0.0303, 0.3993, 0.7533], ["O", "6c", 0.0859, 0.3355, 0.5723], ["O", "6c", 0.0965, 0.3513, 0.9376], ["O", "6c", 0.1277, 0.5967, 0.7479], ["O", "6c", 0.1663, 0.6869, 0.2521], ["F", "2a", 0, 0, 0.2683]], "relaxed_in": "r²SCAN+U (U = 1 eV on Cr)", "starting_structure": "a calculated one from the Materials Project"}, "values": {"filled_shells": {"Cr 3d": {"electrons_per_atom": 3.9, "centre_eV": -5.03, "lower_mark_eV": -5.8, "upper_mark_eV": -1.5}, "O 2p": {"electrons_per_atom": 5.0, "centre_eV": -4.0, "lower_mark_eV": -5.5, "upper_mark_eV": -2.6}, "F 2p": {"electrons_per_atom": 5.8, "centre_eV": -4.71, "lower_mark_eV": -5.0, "upper_mark_eV": -4.3}}, "shares_within_0.3_eV_of_the_valence_band_top_percent": {"Cr 3d": 48, "O 2p": 44, "Sr 4d": 4, "the rest": 4}, "shares_within_0.3_eV_of_the_conduction_band_bottom_percent": {"Cr 3d": 57, "O 2p": 35, "Sr 4d": 4, "the rest": 5}, "shares_of_the_highest_filled_state_percent": {"O 2p": 47, "Cr 3d": 47, "Sr 4d": 2, "the rest": 4}, "shares_of_the_lowest_empty_state_percent": {"Cr 3d": 58, "O 2p": 32, "Sr 4d": 3, "the rest": 7}, "other_spins_edge_below_the_valence_band_top_eV": 2.38, "other_spins_edge_above_the_conduction_band_bottom_eV": 0.86, "top_and_bottom_have_opposite_spins": false}, "ground_state": {"method": "r²SCAN+U", "program": "our DFT code", "energy_above_hull_meV_per_atom": 0, "magnetic_order": "ferromagnetic", "kind_of_order_is_decided_in_this_method": false}, "notes_on_the_results": {"notes": ["The remaining notes are on the crystal's structure and ground state.", "The crystal's relaxation moved far from the starting structure.", "The crystal's relaxation began in space group P6_3/m with 42 atoms in the primitive cell, and didn't keep that symmetry.", "The magnetic order is undecided, since the lowest states are too close to rank with confidence.", "The gap depends on the order: in r²SCAN+U and on the same k-points, another state, with opposed spins and no net moment, has a gap that is 0.11 eV wider.", "The electrons with a U may settle in several states, and this is the lowest that a search found in this cell.", "In our tests on oxides of tetravalent or pentavalent Cr, so narrow a gap in r²SCAN with a U was typically a quarter of HSE06's. So it may be several times too narrow, though the only one that we could set against measurement was too wide."]}, "run_times": {"this_property": ["Our DFT code, r²SCAN+U single point with density of states, 2 runs (42 atoms, 4×4×4 k-mesh, 392-point k-mesh for the density of states, spin-polarised): 21 to 28 min each on 16 vCPUs (Intel Xeon).", "Of these, the runs added for the analysis of the shells (methods run: r²SCAN+U) used 5.6 vCPU-hours.", "Of these, the runs added for the analysis of the band edges (methods run: r²SCAN+U) used 7.5 vCPU-hours.", "A calculation may also rest on runs that weren't added for it."]}}